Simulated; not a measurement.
{"formula": "La3RhSe2", "space_group": "I4/mmm", "property": "plasma frequency and Fermi velocity", "method": {"name": "r²SCAN+rVV10", "program": "The DFT code and BoltzTraP2 26.3.1", "known_error": "In our tests on 28 metals, its plasma frequencies missed the measured ones by 13% in the median and were mostly too high, most of all in the magnets Fe and FeSn, at 1.7 and 2.6 times the measured."}, "notes": ["BoltzTraP2 interpolated the bands from 840 irreducible k-points. The sums over the Fermi surface are at 300 K, without spin–orbit coupling. The plasma frequency is Drude's, unscreened. All electrons are taken to have one mean free path λ, which isn't calculated. Correlations that make electrons heavier are left out."], "values": {"plasma_frequency_eV": 3.54, "rms_fermi_velocity_1e5_m_per_s": 4.4, "resistivity_times_mean_free_path_1e-16_ohm_m2": 19.4, "lowest_plasma_frequency_eV": 2.61, "highest_plasma_frequency_eV": 3.93, "resistivity_times_mean_free_path_along_best_axis_1e-16_ohm_m2": 16.5, "resistivity_times_mean_free_path_along_worst_axis_1e-16_ohm_m2": 29.6}, "structure": {"cell": {"a": 4.325, "c": 17.834}, "sites": [["La", "2a", 0, 0, 0], ["La", "4e", 0, 0, 0.3464], ["Rh", "2b", 0, 0, 0.5], ["Se", "4e", 0, 0, 0.1715]], "relaxed_in": "r²SCAN+rVV10", "starting_structure": "a calculated one from the Alexandria database"}, "ground_state": {"method": "r²SCAN+rVV10", "program": "dft", "energy_above_hull_meV_per_atom": 50, "magnetic_order": "none"}, "notes_on_the_results": {"notes": ["The plasma frequency is 3.93 eV in the ab plane and 2.61 along c, with a root mean square of 3.54. On their own k-mesh, these sums have 0.69 states per eV and atom at the Fermi level.", "The resistivity times λ is 16.5 × 10⁻¹⁶ Ω m² in the ab plane and 29.6 along c, with a harmonic mean of 19.4."]}, "run_times": {"this_property": ["r²SCAN+rVV10 single point with band energies (6 atoms, 243 k-points, bands at 60 k-points): 14 s on 4 vCPUs (AMD EPYC).", "r²SCAN+rVV10 single point with band energies, 6 runs (6 atoms, 243 k-points): from 8 s (bands at 157 k-points) to 17 s (bands at 840 k-points) on 16 vCPUs (AMD EPYC), summing to 72 s.", "BoltzTraP2, band interpolation and Boltzmann transport, 4 runs (6 atoms, 3 bands): from 3 s (157 irreducible k-points) to 6 s (840 irreducible k-points) on 4 vCPUs (AMD EPYC), summing to 18 s.", "Together these used 21 vCPU-minutes."]}}